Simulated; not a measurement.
{"formula": "Ti3RuO8", "space_group": "Immm", "property": "electric field gradients and quadrupole couplings", "method": {"name": "r²SCAN", "program": "dft", "known_error": "In our tests on 74 crystals, none a known magnet or with a U, 83 quadrupole couplings lay typically 10% from the measured ones, but small ones can be far off, and in four salts with nearly degenerate d orbitals Fe's Mössbauer splittings were mostly 1.6 to 3 times too large."}, "notes": ["The gradients are for atoms at rest. Vzz is the tensor's principal value of largest size. A coupling is the size of eQVzz/h, for the isotope's tabulated quadrupole moment Q (Stone, IAEA, INDC(NDS)-0833, 2021). A site's number counts its element's sites in the structure's order.", "The gradients are those of the magnetic state, whose order, uneven filling of the orbitals or slight distortion can give a site a gradient or an asymmetry that the structure's symmetry forbids. Where it makes a site's atoms differ, the largest is given. An NQR line leaves out the hyperfine field of that order, which would split it.", "The remaining notes are on the crystal's structure and ground state.", "Without a U, r²SCAN can turn an insulating oxide or halide with moments into a metal.", "r²SCAN can give a metal moments that are too large, or that the real one lacks, and can choose the wrong order."], "caution": "Some of these results are doubtful; see the notes after them.", "values": {"sites": {"Ti1": {"Vzz_1e21_V_per_m2": 2.14, "asymmetry": 0.82, "Vzz_axis": "along b (towards a neighbouring O)", "isotope": "49Ti", "quadrupole_coupling_size_MHz": 12.8, "highest_NQR_line_MHz": 2.54}, "Ti2": {"Vzz_1e21_V_per_m2": 1.76, "asymmetry": 0.01, "Vzz_axis": "along b", "isotope": "49Ti", "quadrupole_coupling_size_MHz": 10.5, "highest_NQR_line_MHz": 2.25}, "Ru": {"Vzz_1e21_V_per_m2": 17.4, "asymmetry": 0.31, "isotope": "101Ru", "quadrupole_coupling_size_MHz": 194, "highest_NQR_line_MHz": 57.1}, "O1": {"Vzz_1e21_V_per_m2": -2.8, "asymmetry": 0.76, "isotope": "17O", "quadrupole_coupling_size_MHz": 1.73, "highest_NQR_line_MHz": 0.477}, "O2": {"Vzz_1e21_V_per_m2": 5.95, "asymmetry": 0.46, "isotope": "17O", "quadrupole_coupling_size_MHz": 3.68, "highest_NQR_line_MHz": 1.06}, "O3": {"Vzz_1e21_V_per_m2": 5.87, "asymmetry": 0.19, "isotope": "17O", "quadrupole_coupling_size_MHz": 3.64, "highest_NQR_line_MHz": 1.08}}}, "structure": {"cell": {"a": 5.95, "b": 6.478, "c": 6.536}, "sites": [["Ti", "2a", 0, 0, 0], ["Ti", "4f", 0.2461, 0.5, 0], ["Ru", "2b", 0, 0.5, 0.5], ["O", "4g", 0, 0.3064, 0], ["O", "4h", 0, 0.1983, 0.5], ["O", "8m", 0.2426, 0, 0.1994]], "relaxed_in": "r²SCAN", "starting_structure": "an ordered model of a disordered alloy, made by putting other elements into a structure from the Materials Project or the Crystallography Open Database and relaxing it with the learned potential PET-OMat"}, "ground_state": {"method": "r²SCAN", "program": "dft", "energy_above_hull_meV_per_atom": 46, "magnetic_order": "antiferromagnetic"}, "notes_on_the_results": {"notes": ["At Ru, O1, O2 and O3, a coarser mesh of k-points may change the gradient by up to a quarter, or by 0.04 × 10²¹ V/m² where it is small.", "Where the asymmetry is near 1, Vzz's sign and axis say little.", "The remaining notes are on the crystal's structure and ground state.", "The ground state leaves out spin–orbit coupling, which is strong on Ru, and can change or remove the moments, and with them the order and any gap."]}, "run_times": {"this_property": ["r²SCAN single point with electric field gradients, 2 runs (24 atoms, spin-polarised): 32 s (360 k-points) and 60 s (700 k-points) on 16 vCPUs (AMD EPYC)."]}}